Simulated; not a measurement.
{"formula": "Ba2ZnIn3Sn4", "space_group": "P-4m2", "property": "Bader charges", "method": {"name": "r²SCAN, with Bader's analysis of the density", "program": "our DFT code", "known_error": "In our tests on over 100 crystals, our DFT code's and VASP's mean charges of an element differed by 0.01 e in the median, and by about 0.3 e at most, in perchlorates, where our DFT code's match a calculation with all the electrons."}, "notes": ["Sites are numbered by element in the order of the structure's list, and are given only where an element's atoms differ by 0.05 e or more.", "A Bader charge is not an oxidation state: in a salt it's usually smaller, and in an alloy it also counts how the atoms share the space.", "Our own script averages the atoms' charges, and gives any maximum of the density on a bond between two like atoms of a non-metal or metalloid to those atoms.", "Electrons between the atoms, as in an electride, count as an atom's unless the density has a maximum there.", "The values leave out spin–orbit coupling.", "The remaining notes are on the crystal's structure and ground state.", "r²SCAN puts grey tin, the reference for Sn, about 0.1 eV per atom too far below white tin, the metal (against the real difference in Mehl et al., arXiv:2010.07168). So a metal's formation energy can be about 0.1 eV too high for each Sn atom, as our fit to measured intermetallics also finds, with a wide scatter. That changes its energy above the hull only where elemental Sn is a competing phase."], "values": {"mean_charges_e": {"Ba": 1.32, "Zn": -0.1, "In": -0.09, "Sn": -0.56}, "charges_of_unlike_sites_e": {"Sn1": -0.49, "Sn2": -0.5, "Sn3": -0.63}, "mean_basin_volumes_Å3": {"Ba": 30.3, "Zn": 23.0, "In": 28.0, "Sn": 34.0}}, "structure": {"cell": {"a": 5.245, "c": 11.028}, "sites": [["Ba", "2g", 0, 0.5, 0.2441], ["Zn", "1a", 0, 0, 0], ["In", "1b", 0.5, 0.5, 0], ["In", "2g", 0, 0.5, 0.6262], ["Sn", "1c", 0.5, 0.5, 0.5], ["Sn", "1d", 0, 0, 0.5], ["Sn", "2g", 0, 0.5, 0.8834]], "relaxed_in": "r²SCAN", "starting_structure": "a calculated one from the Alexandria database"}, "ground_state": {"method": "r²SCAN", "program": "our DFT code", "energy_above_hull_meV_per_atom": 41, "magnetic_order": "none"}, "run_times": {"this_property": ["Our DFT code, r²SCAN single point with Bader charges (10 atoms, 294 k-points): 39 s on 4 vCPUs (AMD EPYC)."]}}